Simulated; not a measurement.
{"material": "amorphous Lu₀.₅Zr₀.₅O₁.₅N₀.₁₇ on Ge", "family": "amorphous insulators on silicon, germanium and other cubic channels", "design": {"channel": "Ge", "host": "Zr", "guest": "Lu", "share": 0.5, "nitrogen": 0.1}, "what": "one periodic stack of amorphous Lu₀.₅Zr₀.₅O₁.₅N₀.₁₇ and Ge(001), with two interfaces", "formula": "Lu23Zr23Ge88N9O83", "method": "A stack is periodic, with two abrupt interfaces on Ge(001), and has no native oxide, interlayer, hydrogen or fixed charge. The insulator has just enough extra anions to take the electrons of the faces' cut bonds. The insulator was melted and quenched between the faces by the learned potential PET-MAD, with every mass set to 25 u, under restraints that keep the channel whole, its back bonds free of anions, the anions apart and the film unpolarised. Then r²SCAN relaxed it for up to about eight steps at one k-point, with the channel's inner planes held, and lined up the two sides by the potentials at their atoms. The insulator's edges are medians over 6 cells of the glass alone, which PET-MAD quenched and r²SCAN relaxed. They are from PBE0 with 1/ε∞ of exact exchange, in one snapshot of PET-MAD's zero-point and 300 K vibrations. The channel's edges are HSE06's at r²SCAN's lattice, with the valence edge raised as spin–orbit coupling raises r²SCAN's. The code is our DFT code, but for the channel's lattice and spin–orbit shift and the glass's ε∞, which are VASP's.", "check_against_measurements": {"summary": "This method failed its check, against internal photoemission from one group on 12 channels and photoemission from seven groups on silicon. Between channels, a change in the insulator's conduction edge over the channel's valence edge was 0.68 eV off (root mean square), where 0.5 was allowed and predicting no change gives 0.70. A change of insulator was 0.69 eV off for electrons, against 0.64, and 0.87 for holes, against 0.92. Without silica, both were about twice as far off as predicting no change. Against internal photoemission, the conduction edges of insulators other than silica lay 0.5 eV too low on silicon, on average, and 0.5 eV too high on germanium. Barriers for holes were 0.7 eV too high on average, and Al₂O₃'s and HfO₂'s on silicon 0.9 to 2.3 eV too high. Nine of the alloy channels weren't compared, SiGe among them. The channel's gap, which the barrier for electrons subtracts, is unchecked, as are the density, the permittivity and the bonds.", "properties": {}}, "caveats": ["The potential feels no long-range field, and it sets where the ions near the interface end up, and so the interface's dipole. Melting eight pairs again in r²SCAN moved their mean barriers by up to 0.7 eV, and the standard errors leave that out.", "A stack has a gap if r²SCAN gives it over 0.3 eV at its one k-point. The others are averaged in, and the mean is unsound if they are the majority.", "By our own rule, a cell is partly crystallised if its cations' strongest Bragg peak is over half a perfect crystal's. Glassy ones have 0.15 to 0.4 of it, and some lie between.", "The hybrid's gaps of these glasses can miss those of real films by about 2 eV either way. Silica's is 9.9 eV against a measured 8.9 (Afanas'ev and Stesmans, 2000)."], "this_stack": {"electron_barrier_ev": 1.934, "hole_barrier_ev": 2.27, "r2scan_gap_at_one_k_point_ev": 0.567}, "mean_of_all_stacks": {"electron_barrier_ev": 2.178, "hole_barrier_ev": 2.026, "percent_with_a_gap": 70.0}, "partly_crystallised": false, "strongest_bragg_peak_of_the_cations": 0.383, "mean_atom_of_the_channel_faces": {"bonds_to_insulator_anions": 2.062, "bonds_to_insulator_cations": 0.0, "bonds_along_the_face": 0.0, "share_with_under_four_bonds": 0.062}, "largest_force_left_ev_angstrom": 0.112, "quench_ps": 14.4, "structure_from_learned_potential": {"lattice_angstrom": [[11.361, 0.0, 0.0], [0.0, 11.361, 0.0], [0.0, 0.0, 30.791]], "sites_fractional": [["Ge", 0.0192, 0.0123, 0.4588], ["Ge", 0.2409, 0.2166, 0.4738], ["Ge", 0.0179, 0.5249, 0.4568], ["Ge", 0.214, 0.7273, 0.4608], ["Ge", 0.5212, 0.0143, 0.4516], ["Ge", 0.7446, 0.2383, 0.4608], ["Ge", 0.5096, 0.534, 0.4741], ["Ge", 0.7553, 0.7291, 0.4618], ["Ge", 0.1374, 0.3705, 0.4221], ["Ge", 0.3702, 0.1289, 0.4155], ["Ge", 0.1294, 0.8772, 0.4129], ["Ge", 0.3733, 0.6275, 0.4198], ["Ge", 0.6194, 0.3856, 0.4225], ["Ge", 0.8826, 0.1285, 0.4143], ["Ge", 0.6381, 0.8669, 0.4147], ["Ge", 0.8851, 0.6286, 0.4096], ["Ge", 0.0075, 0.2565, 0.3709], ["Ge", 0.253, 0.0017, 0.3683], ["Ge", 0.0036, 0.758, 0.3667], ["Ge", 0.2548, 0.497, 0.3722], ["Ge", 0.501, 0.2573, 0.3718], ["Ge", 0.7549, 0.001, 0.3693], ["Ge", 0.4999, 0.749, 0.3708], ["Ge", 0.7478, 0.4994, 0.3708], ["Ge", 0.125, 0.125, 0.3228], ["Ge", 0.375, 0.375, 0.3228], ["Ge", 0.125, 0.625, 0.3228], ["Ge", 0.375, 0.875, 0.3228], ["Ge", 0.625, 0.125, 0.3228], ["Ge", 0.875, 0.375, 0.3228], ["Ge", 0.625, 0.625, 0.3228], ["Ge", 0.875, 0.875, 0.3228], ["Ge", 0.0, 0.0, 0.2767], ["Ge", 0.25, 0.25, 0.2767], ["Ge", 0.0, 0.5, 0.2767], ["Ge", 0.25, 0.75, 0.2767], ["Ge", 0.5, 0.0, 0.2767], ["Ge", 0.75, 0.25, 0.2767], ["Ge", 0.5, 0.5, 0.2767], ["Ge", 0.75, 0.75, 0.2767], ["Ge", 0.125, 0.375, 0.2306], ["Ge", 0.375, 0.125, 0.2306], ["Ge", 0.125, 0.875, 0.2306], ["Ge", 0.375, 0.625, 0.2306], ["Ge", 0.625, 0.375, 0.2306], ["Ge", 0.875, 0.125, 0.2306], ["Ge", 0.625, 0.875, 0.2306], ["Ge", 0.875, 0.625, 0.2306], ["Ge", 0.0, 0.25, 0.1845], ["Ge", 0.25, 0.0, 0.1845], ["Ge", 0.0, 0.75, 0.1845], ["Ge", 0.25, 0.5, 0.1845], ["Ge", 0.5, 0.25, 0.1845], ["Ge", 0.75, 0.0, 0.1845], ["Ge", 0.5, 0.75, 0.1845], ["Ge", 0.75, 0.5, 0.1845], ["Ge", 0.125, 0.125, 0.1384], ["Ge", 0.375, 0.375, 0.1384], ["Ge", 0.125, 0.625, 0.1384], ["Ge", 0.375, 0.875, 0.1384], ["Ge", 0.625, 0.125, 0.1384], ["Ge", 0.875, 0.375, 0.1384], ["Ge", 0.625, 0.625, 0.1384], ["Ge", 0.875, 0.875, 0.1384], ["Ge", 0.9989, 0.9982, 0.0914], ["Ge", 0.2537, 0.2492, 0.0894], ["Ge", 0.0035, 0.5022, 0.0938], ["Ge", 0.248, 0.7535, 0.0888], ["Ge", 0.4979, 0.9971, 0.0886], ["Ge", 0.7474, 0.2514, 0.0954], ["Ge", 0.4964, 0.5003, 0.0942], ["Ge", 0.7533, 0.7544, 0.0912], ["Ge", 0.1292, 0.386, 0.0463], ["Ge", 0.3692, 0.1176, 0.0396], ["Ge", 0.1005, 0.8591, 0.0405], ["Ge", 0.3809, 0.6211, 0.0458], ["Ge", 0.6166, 0.3684, 0.0517], ["Ge", 0.8752, 0.1375, 0.0503], ["Ge", 0.6282, 0.8702, 0.0418], ["Ge", 0.8922, 0.6348, 0.0477], ["Ge", 0.9818, 0.2799, 0.0038], ["Ge", 0.1948, 0.0186, 0.0008], ["Ge", 0.029, 0.6881, 0.9833], ["Ge", 0.2514, 0.5104, 0.9965], ["Ge", 0.5214, 0.237, 0.9978], ["Ge", 0.7466, 0.0227, 0.0053], ["Ge", 0.5436, 0.6977, 0.9989], ["Ge", 0.7533, 0.4995, 0.0179], ["O", 0.3646, 0.8447, 0.7468], ["Zr", 0.1371, 0.675, 0.5566], ["O", 0.3158, 0.1643, 0.9117], ["O", 0.7577, 0.2568, 0.6351], ["Zr", 0.5546, 0.0825, 0.8056], ["O", 0.7578, 0.2778, 0.7252], ["O", 0.1162, 0.4576, 0.7926], ["N", 0.5412, 0.2061, 0.8552], ["Lu", 0.882, 0.8783, 0.5572], ["O", 0.8727, 0.9677, 0.7447], ["O", 0.7411, 0.7502, 0.6062], ["Zr", 0.1288, 0.5081, 0.7258], ["O", 0.2502, 0.5332, 0.5773], ["O", 0.3789, 0.8004, 0.886], ["O", 0.5664, 0.5528, 0.613], ["Zr", 0.1381, 0.1765, 0.928], ["O", 0.7351, 0.4596, 0.5718], ["Zr", 0.3835, 0.9962, 0.7196], ["N", 0.1066, 0.6301, 0.4882], ["O", 0.0771, 0.0548, 0.6486], ["N", 0.1719, 0.6284, 0.9673], ["O", 0.96, 0.4036, 0.7304], ["O", 0.3847, 0.6152, 0.6629], ["O", 0.4353, 0.4505, 0.7609], ["O", 0.6412, 0.6764, 0.8654], ["Lu", 0.3464, 0.8201, 0.8176], ["O", 0.7073, 0.4771, 0.7936], ["O", 0.6307, 0.1238, 0.4691], ["O", 0.8308, 0.9701, 0.9627], ["Lu", 0.3747, 0.8924, 0.5516], ["O", 0.1169, 0.1655, 0.9968], ["Lu", 0.5948, 0.5418, 0.9106], ["O", 0.5074, 0.2296, 0.6505], ["O", 0.343, 0.4624, 0.9524], ["O", 0.9909, 0.4748, 0.8641], ["O", 0.2122, 0.3452, 0.717], ["O", 0.2306, 0.1028, 0.7176], ["Zr", 0.3923, 0.629, 0.6011], ["O", 0.654, 0.5817, 0.9814], ["O", 0.7226, 0.7981, 0.7741], ["O", 0.0886, 0.8336, 0.6816], ["O", 0.5122, 0.2836, 0.942], ["O", 0.1018, 0.5309, 0.6604], ["O", 0.069, 0.8682, 0.7766], ["O", 0.7225, 0.9733, 0.5675], ["O", 0.2475, 0.9642, 0.8424], ["O", 0.5014, 0.0186, 0.5907], ["O", 0.4996, 0.7004, 0.9434], ["O", 0.9911, 0.2908, 0.9453], ["Zr", 0.6028, 0.4204, 0.742], ["Lu", 0.0931, 0.3149, 0.8382], ["N", 0.9771, 0.8801, 0.866], ["O", 0.6441, 0.1354, 0.9831], ["Lu", 0.3481, 0.2737, 0.7601], ["O", 0.9425, 0.07, 0.5808], ["O", 0.394, 0.0963, 0.778], ["Lu", 0.568, 0.8423, 0.8903], ["N", 0.2215, 0.2615, 0.6201], ["Zr", 0.6329, 0.1755, 0.6886], ["Zr", 0.1863, 0.8966, 0.6298], ["Zr", 0.6421, 0.6591, 0.8001], ["O", 0.8471, 0.547, 0.6592], ["O", 0.8997, 0.456, 0.4834], ["Lu", 0.3853, 0.1749, 0.5955], ["Zr", 0.1259, 0.4225, 0.6031], ["Zr", 0.8582, 0.3827, 0.6789], ["Lu", 0.8694, 0.0165, 0.8992], ["O", 0.7906, 0.749, 0.5174], ["O", 0.5363, 0.2518, 0.7422], ["O", 0.642, 0.625, 0.4788], ["O", 0.4634, 0.6698, 0.8001], ["Lu", 0.8858, 0.3855, 0.5424], ["Lu", 0.1166, 0.1449, 0.5623], ["Zr", 0.8895, 0.1187, 0.6385], ["Zr", 0.8782, 0.1732, 0.7648], ["O", 0.4864, 0.9862, 0.5064], ["O", 0.8319, 0.7682, 0.6978], ["Lu", 0.3269, 0.9769, 0.9052], ["O", 0.4862, 0.549, 0.5307], ["O", 0.9616, 0.9311, 0.5008], ["Zr", 0.7174, 0.9055, 0.7131], ["Lu", 0.3158, 0.638, 0.9129], ["O", 0.9478, 0.6384, 0.9338], ["Lu", 0.6584, 0.6352, 0.5541], ["O", 0.4254, 0.502, 0.8756], ["O", 0.1876, 0.3391, 0.8986], ["O", 0.7749, 0.2398, 0.5178], ["O", 0.957, 0.1578, 0.7031], ["O", 0.5396, 0.2664, 0.5679], ["O", 0.0149, 0.5494, 0.5756], ["Lu", 0.9213, 0.4897, 0.7933], ["Zr", 0.6212, 0.8919, 0.6127], ["O", 0.2976, 0.3277, 0.8254], ["Zr", 0.079, 0.9838, 0.8304], ["O", 0.8585, 0.4137, 0.9886], ["O", 0.6552, 0.4278, 0.6778], ["O", 0.0545, 0.3197, 0.5554], ["Lu", 0.979, 0.686, 0.6571], ["O", 0.8939, 0.6677, 0.8153], ["O", 0.7293, 0.1341, 0.7975], ["N", 0.7404, 0.0261, 0.6625], ["O", 0.2105, 0.6545, 0.8541], ["O", 0.5141, 0.7714, 0.5779], ["O", 0.603, 0.6078, 0.7314], ["Zr", 0.6187, 0.3773, 0.6097], ["Lu", 0.6815, 0.637, 0.6651], ["Zr", 0.3669, 0.3262, 0.8927], ["O", 0.2549, 0.6091, 0.7517], ["O", 0.2597, 0.788, 0.5111], ["O", 0.0292, 0.7928, 0.5935], ["O", 0.5008, 0.9866, 0.9297], ["N", 0.1755, 0.9915, 0.9441], ["N", 0.7469, 0.4403, 0.896], ["Lu", 0.6218, 0.1096, 0.5401], ["O", 0.5966, 0.8141, 0.6748], ["Lu", 0.061, 0.992, 0.7212], ["O", 0.1174, 0.1147, 0.488], ["Zr", 0.9164, 0.7773, 0.7636], ["O", 0.6929, 0.9794, 0.8823], ["Lu", 0.3076, 0.5243, 0.8121], ["Zr", 0.1405, 0.2209, 0.6754], ["Zr", 0.608, 0.1239, 0.9112], ["O", 0.7743, 0.1862, 0.8979], ["O", 0.2907, 0.2172, 0.528], ["O", 0.0412, 0.1179, 0.7849], ["Zr", 0.9025, 0.4522, 0.9211], ["Lu", 0.4164, 0.6666, 0.726], ["O", 0.9895, 0.3065, 0.6415], ["O", 0.0438, 0.1345, 0.8744], ["O", 0.8999, 0.3026, 0.8118], ["O", 0.2482, 0.0148, 0.5796], ["Lu", 0.0179, 0.6915, 0.8686], ["O", 0.5707, 0.0244, 0.7264], ["O", 0.9924, 0.6328, 0.7369], ["N", 0.2699, 0.7648, 0.5955], ["O", 0.5088, 0.9216, 0.8284], ["Lu", 0.7291, 0.2996, 0.8469], ["O", 0.3342, 0.9499, 0.6607]]}, "structure_after_r2scan": {"lattice_angstrom": [[11.361, 0.0, 0.0], [0.0, 11.361, 0.0], [0.0, 0.0, 30.791]], "sites_fractional": [["Ge", 0.0152, 0.0089, 0.4564], ["Ge", 0.2387, 0.213, 0.4703], ["Ge", 0.0172, 0.5223, 0.4549], ["Ge", 0.2123, 0.7253, 0.4593], ["Ge", 0.5198, 0.0124, 0.45], ["Ge", 0.7428, 0.2362, 0.4595], ["Ge", 0.5085, 0.5325, 0.4699], ["Ge", 0.7526, 0.727, 0.4591], ["Ge", 0.1365, 0.3695, 0.4213], ["Ge", 0.3706, 0.1258, 0.4138], ["Ge", 0.1278, 0.8751, 0.4122], ["Ge", 0.3703, 0.6269, 0.4182], ["Ge", 0.6199, 0.3838, 0.4222], ["Ge", 0.8804, 0.1288, 0.4135], ["Ge", 0.6368, 0.8668, 0.4137], ["Ge", 0.8845, 0.6268, 0.4086], ["Ge", 0.0076, 0.2553, 0.37], ["Ge", 0.2511, 0.9996, 0.3673], ["Ge", 0.0024, 0.7568, 0.3657], ["Ge", 0.2532, 0.4956, 0.3708], ["Ge", 0.5015, 0.2566, 0.3709], ["Ge", 0.754, 0.001, 0.3684], ["Ge", 0.499, 0.748, 0.3698], ["Ge", 0.7467, 0.4984, 0.3699], ["Ge", 0.125, 0.125, 0.3228], ["Ge", 0.375, 0.375, 0.3228], ["Ge", 0.125, 0.625, 0.3228], ["Ge", 0.375, 0.875, 0.3228], ["Ge", 0.625, 0.125, 0.3228], ["Ge", 0.875, 0.375, 0.3228], ["Ge", 0.625, 0.625, 0.3228], ["Ge", 0.875, 0.875, 0.3228], ["Ge", 0.0, 0.0, 0.2767], ["Ge", 0.25, 0.25, 0.2767], ["Ge", 0.0, 0.5, 0.2767], ["Ge", 0.25, 0.75, 0.2767], ["Ge", 0.5, 0.0, 0.2767], ["Ge", 0.75, 0.25, 0.2767], ["Ge", 0.5, 0.5, 0.2767], ["Ge", 0.75, 0.75, 0.2767], ["Ge", 0.125, 0.375, 0.2306], ["Ge", 0.375, 0.125, 0.2306], ["Ge", 0.125, 0.875, 0.2306], ["Ge", 0.375, 0.625, 0.2306], ["Ge", 0.625, 0.375, 0.2306], ["Ge", 0.875, 0.125, 0.2306], ["Ge", 0.625, 0.875, 0.2306], ["Ge", 0.875, 0.625, 0.2306], ["Ge", 0.0, 0.25, 0.1845], ["Ge", 0.25, 0.0, 0.1845], ["Ge", 0.0, 0.75, 0.1845], ["Ge", 0.25, 0.5, 0.1845], ["Ge", 0.5, 0.25, 0.1845], ["Ge", 0.75, 0.0, 0.1845], ["Ge", 0.5, 0.75, 0.1845], ["Ge", 0.75, 0.5, 0.1845], ["Ge", 0.125, 0.125, 0.1384], ["Ge", 0.375, 0.375, 0.1384], ["Ge", 0.125, 0.625, 0.1384], ["Ge", 0.375, 0.875, 0.1384], ["Ge", 0.625, 0.125, 0.1384], ["Ge", 0.875, 0.375, 0.1384], ["Ge", 0.625, 0.625, 0.1384], ["Ge", 0.875, 0.875, 0.1384], ["Ge", 0.9977, 0.9976, 0.0912], ["Ge", 0.2508, 0.2491, 0.0899], ["Ge", 0.0032, 0.5022, 0.0937], ["Ge", 0.246, 0.756, 0.0903], ["Ge", 0.4949, 0.9976, 0.0887], ["Ge", 0.7472, 0.2485, 0.0941], ["Ge", 0.4964, 0.4999, 0.0946], ["Ge", 0.7513, 0.7563, 0.0914], ["Ge", 0.1256, 0.384, 0.0462], ["Ge", 0.3606, 0.1151, 0.0396], ["Ge", 0.0965, 0.8545, 0.0411], ["Ge", 0.3752, 0.6223, 0.0483], ["Ge", 0.6104, 0.3644, 0.051], ["Ge", 0.8703, 0.1294, 0.0471], ["Ge", 0.6202, 0.8648, 0.0416], ["Ge", 0.8828, 0.6294, 0.0481], ["Ge", 0.9848, 0.271, 0.0034], ["Ge", 0.1879, 0.0134, 0.0012], ["Ge", 0.0151, 0.6733, 0.9828], ["Ge", 0.2455, 0.5155, 0.9998], ["Ge", 0.5078, 0.2366, 0.9978], ["Ge", 0.7315, 0.0163, 0.0036], ["Ge", 0.5342, 0.6909, 0.9986], ["Ge", 0.7458, 0.4942, 0.0178], ["O", 0.3571, 0.831, 0.747], ["Zr", 0.135, 0.6684, 0.5551], ["O", 0.3078, 0.1465, 0.9102], ["O", 0.7563, 0.2497, 0.6315], ["Zr", 0.5533, 0.0564, 0.8128], ["O", 0.748, 0.265, 0.722], ["O", 0.1042, 0.4438, 0.7916], ["N", 0.5259, 0.196, 0.857], ["Lu", 0.8814, 0.8715, 0.5557], ["O", 0.8639, 0.9631, 0.7447], ["O", 0.7386, 0.7424, 0.6035], ["Zr", 0.1163, 0.4986, 0.7247], ["O", 0.2469, 0.5282, 0.5764], ["O", 0.366, 0.7828, 0.8865], ["O", 0.5601, 0.5451, 0.6101], ["Zr", 0.1298, 0.1669, 0.9263], ["O", 0.731, 0.4566, 0.5682], ["Zr", 0.3813, 0.9837, 0.721], ["N", 0.1051, 0.6279, 0.4864], ["O", 0.0765, 0.0496, 0.6476], ["N", 0.1591, 0.6225, 0.9667], ["O", 0.9455, 0.3997, 0.7294], ["O", 0.3789, 0.6071, 0.6619], ["O", 0.4254, 0.4382, 0.7591], ["O", 0.6261, 0.661, 0.8646], ["Lu", 0.325, 0.7957, 0.8173], ["O", 0.6936, 0.464, 0.7921], ["O", 0.6309, 0.1201, 0.4667], ["O", 0.7792, 0.9671, 0.9529], ["Lu", 0.3741, 0.8873, 0.5507], ["O", 0.1161, 0.1636, 0.9955], ["Lu", 0.5785, 0.528, 0.9116], ["O", 0.5093, 0.2299, 0.6418], ["O", 0.3411, 0.468, 0.9583], ["O", 0.9769, 0.4602, 0.8633], ["O", 0.2018, 0.3382, 0.7151], ["O", 0.2304, 0.0988, 0.7187], ["Zr", 0.3881, 0.624, 0.6004], ["O", 0.6459, 0.5778, 0.9817], ["O", 0.7104, 0.787, 0.7725], ["O", 0.0827, 0.8305, 0.6799], ["O", 0.5008, 0.2737, 0.941], ["O", 0.0968, 0.5273, 0.659], ["O", 0.062, 0.8611, 0.7746], ["O", 0.7212, 0.9652, 0.5644], ["O", 0.2338, 0.9473, 0.8428], ["O", 0.5009, 0.0135, 0.5891], ["O", 0.4904, 0.6926, 0.9434], ["O", 0.985, 0.2841, 0.9449], ["Zr", 0.5917, 0.4109, 0.7381], ["Lu", 0.0797, 0.2967, 0.8349], ["N", 0.9593, 0.8673, 0.8617], ["O", 0.6279, 0.1312, 0.9851], ["Lu", 0.3402, 0.2561, 0.7554], ["O", 0.9432, 0.0564, 0.5798], ["O", 0.4032, 0.0852, 0.7783], ["Lu", 0.5551, 0.8284, 0.8884], ["N", 0.2216, 0.2571, 0.6181], ["Zr", 0.6247, 0.1686, 0.683], ["Zr", 0.1843, 0.892, 0.6291], ["Zr", 0.6297, 0.6466, 0.7991], ["O", 0.8426, 0.5408, 0.6574], ["O", 0.8984, 0.4517, 0.4807], ["Lu", 0.3822, 0.172, 0.5901], ["Zr", 0.1222, 0.4153, 0.6021], ["Zr", 0.85, 0.3758, 0.6767], ["Lu", 0.8472, 0.0063, 0.8919], ["O", 0.7889, 0.7454, 0.5144], ["O", 0.518, 0.248, 0.7292], ["O", 0.6372, 0.6268, 0.4755], ["O", 0.4504, 0.6507, 0.7997], ["Lu", 0.8869, 0.3877, 0.5411], ["Lu", 0.1125, 0.1354, 0.5583], ["Zr", 0.8867, 0.1114, 0.6364], ["Zr", 0.8652, 0.1609, 0.7625], ["O", 0.4841, 0.9849, 0.5046], ["O", 0.827, 0.7616, 0.6974], ["Lu", 0.3149, 0.9595, 0.9058], ["O", 0.4836, 0.541, 0.5261], ["O", 0.9638, 0.9286, 0.4998], ["Zr", 0.7105, 0.8984, 0.7108], ["Lu", 0.3022, 0.6199, 0.9125], ["O", 0.9355, 0.6294, 0.9327], ["Lu", 0.6536, 0.6303, 0.5512], ["O", 0.4093, 0.4802, 0.8758], ["O", 0.1823, 0.3191, 0.8934], ["O", 0.7757, 0.2364, 0.5159], ["O", 0.9512, 0.1488, 0.7017], ["O", 0.5379, 0.263, 0.5611], ["O", 0.0121, 0.5378, 0.5716], ["Lu", 0.9081, 0.4771, 0.7931], ["Zr", 0.6215, 0.8857, 0.6105], ["O", 0.2896, 0.3076, 0.8204], ["Zr", 0.0673, 0.9728, 0.8291], ["O", 0.8502, 0.413, 0.9872], ["O", 0.6516, 0.4208, 0.6745], ["O", 0.0502, 0.3092, 0.555], ["Lu", 0.974, 0.6818, 0.6569], ["O", 0.8825, 0.6554, 0.8138], ["O", 0.7133, 0.1262, 0.7953], ["N", 0.7402, 0.015, 0.6585], ["O", 0.1986, 0.6421, 0.8523], ["O", 0.5108, 0.7644, 0.5757], ["O", 0.5939, 0.5971, 0.7295], ["Zr", 0.6136, 0.37, 0.6052], ["Lu", 0.6753, 0.6279, 0.6628], ["Zr", 0.3671, 0.2961, 0.8833], ["O", 0.243, 0.5974, 0.7513], ["O", 0.2586, 0.786, 0.5093], ["O", 0.025, 0.7818, 0.5922], ["O", 0.4937, 0.9738, 0.9289], ["N", 0.1638, 0.982, 0.9449], ["N", 0.7313, 0.4297, 0.8952], ["Lu", 0.6229, 0.1042, 0.5379], ["O", 0.5951, 0.8057, 0.6717], ["Lu", 0.0571, 0.9867, 0.7204], ["O", 0.1143, 0.1134, 0.4839], ["Zr", 0.9061, 0.7698, 0.7629], ["O", 0.6655, 0.9812, 0.87], ["Lu", 0.2956, 0.5055, 0.8103], ["Zr", 0.1386, 0.213, 0.6728], ["Zr", 0.5976, 0.1149, 0.9144], ["O", 0.7607, 0.1765, 0.8963], ["O", 0.2866, 0.213, 0.5245], ["O", 0.031, 0.1126, 0.7854], ["Zr", 0.8878, 0.4413, 0.9203], ["Lu", 0.4054, 0.6528, 0.7259], ["O", 0.9894, 0.303, 0.6414], ["O", 0.0279, 0.1182, 0.8749], ["O", 0.8846, 0.2897, 0.8105], ["O", 0.2479, 0.0113, 0.5784], ["Lu", 0.0052, 0.679, 0.867], ["O", 0.5647, 0.0156, 0.7195], ["O", 0.9864, 0.629, 0.7355], ["N", 0.2658, 0.7599, 0.5938], ["O", 0.4886, 0.894, 0.8273], ["Lu", 0.7136, 0.2913, 0.8454], ["O", 0.3279, 0.941, 0.6617]]}, "definitions": "The barrier for holes is the channel's valence edge less the insulator's, and that for electrons is the insulator's conduction edge less the channel's. By our own rule, the glass's valence edge passes over one filled level for every 20 anions, which in oxides usually puts it 0.2 to 0.7 eV under the highest, and with nitrogen can put it further. Its conduction edge passes over up to as many empty levels that are spread over fewer than ten atoms.", "run_times": ["r²SCAN and HSE06 on the channel's crystal in our DFT code (8 atoms): 44 s on 16 vCPUs (Intel Xeon).", "melt, quench and vibrations of the glass with PET-MAD, 6 runs (101 atoms): 2,057 to 2,162 s each on 4 vCPUs (AMD EPYC).", "r²SCAN relaxation of the glass in our DFT code, 6 runs (101 atoms): 250 to 1,208 s each on 16 vCPUs (AMD EPYC, Intel Xeon).", "levels of the glass in our DFT code, once with HSE06 and twice with dielectric-dependent PBE0, 6 runs (101 atoms): 399 to 893 s each on 16 vCPUs (AMD EPYC, Intel Xeon).", "melt and quench of the insulator on the channel with PET-MAD, 10 runs (226 atoms): 784 to 1,295 s each on 16 vCPUs (AMD EPYC, Intel Xeon).", "r²SCAN relaxation of the stack in our DFT code, 10 runs (226 atoms): 299 to 647 s each on 16 vCPUs (AMD EPYC)."]}